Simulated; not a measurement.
{"formula": "Pd4AgS", "space_group": "C2/c", "property": "plasma frequency and Fermi velocity", "method": {"name": "r²SCAN", "program": "The DFT code and BoltzTraP2 26.3.1", "known_error": "In our tests on 28 metals, its plasma frequencies missed the measured ones by 13% in the median and were mostly too high, most of all in the magnets Fe and FeSn, at 1.7 and 2.6 times the measured."}, "notes": ["BoltzTraP2 interpolated the bands from 2444 irreducible k-points. The sums over the Fermi surface are at 300 K, without spin–orbit coupling. The plasma frequency is Drude's, unscreened. All electrons are taken to have one mean free path λ, which isn't calculated. Correlations that make electrons heavier are left out."], "values": {"plasma_frequency_eV": 3.53, "rms_fermi_velocity_1e5_m_per_s": 3.98, "resistivity_times_mean_free_path_1e-16_ohm_m2": 16.5, "lowest_plasma_frequency_eV": 3.45, "highest_plasma_frequency_eV": 3.62, "resistivity_times_mean_free_path_along_best_axis_1e-16_ohm_m2": 15.8, "resistivity_times_mean_free_path_along_worst_axis_1e-16_ohm_m2": 17.1}, "structure": {"cell": {"a": 13.428, "b": 5.316, "c": 5.484, "beta": 101.73}, "sites": [["Pd", "8f", 0.0885, 0.0849, 0.9368], ["Pd", "8f", 0.1774, 0.3861, 0.6057], ["Ag", "4e", 0, 0.4049, 0.25], ["S", "4c", 0.25, 0.25, 0]], "relaxed_in": "r²SCAN", "starting_structure": "a calculated one from the Alexandria database"}, "ground_state": {"method": "r²SCAN", "program": "dft", "energy_above_hull_meV_per_atom": 78, "magnetic_order": "none"}, "notes_on_the_results": {"notes": ["The plasma frequency is 3.62 eV at 3° from the normal to the bc plane, 3.52 along b and 3.45 at 3° from c, with a root mean square of 3.53. On their own k-mesh, these sums have 0.48 states per eV and atom at the Fermi level.", "The resistivity times λ is 15.8 × 10⁻¹⁶ Ω m² at 2° from the normal to the bc plane, 16.8 along b and 17.1 at 2° from c, with a harmonic mean of 16.5."]}, "run_times": {"this_property": ["r²SCAN single point with band energies, 9 runs (12 atoms, 240 k-points): from 27 s to 67 s (both of those: bands at 320 k-points) on 16 vCPUs (Intel Xeon), summing to 6.5 min.", "BoltzTraP2, band interpolation and Boltzmann transport, 4 runs (12 atoms, 6 bands): from 5 s (112 irreducible k-points) to 25 s (2,444 irreducible k-points) on 4 vCPUs (Intel Xeon), summing to 41 s.", "Together these used 1.8 vCPU-hours."]}}